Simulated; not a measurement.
{"formula": "MoRh2", "space_group": "Pnma", "property": "Bader charges", "method": {"name": "r²SCAN, with Bader's analysis of the density", "program": "our DFT code", "known_error": "In our tests on over 100 crystals, our DFT code's and VASP's mean charges of an element differed by 0.01 e in the median, and by about 0.3 e at most, in perchlorates, where our DFT code's match a calculation with all the electrons."}, "notes": ["A Bader charge is not an oxidation state: in a salt it's usually smaller, and in an alloy it also counts how the atoms share the space.", "Our own script averages the atoms' charges, and gives any maximum of the density on a bond between two like atoms of a non-metal or metalloid to those atoms.", "Electrons between the atoms, as in an electride, count as an atom's unless the density has a maximum there."], "values": {"mean_charges_e": {"Mo": 0.88, "Rh": -0.44}, "mean_basin_volumes_Å3": {"Mo": 12.9, "Rh": 14.8}}, "structure": {"cell": {"a": 4.754, "b": 4.339, "c": 8.261}, "sites": [["Mo", "4c", 0.1698, 0.25, 0.1557], ["Rh", "4c", 0.1589, 0.25, 0.8293], ["Rh", "4c", 0.1661, 0.25, 0.4929]], "relaxed_in": "r²SCAN", "starting_structure": "a calculated one from the Alexandria database"}, "ground_state": {"method": "r²SCAN", "program": "our DFT code", "energy_above_hull_meV_per_atom": 0, "magnetic_order": "none"}, "run_times": {"this_property": ["Our DFT code, r²SCAN single point with Bader charges (12 atoms, 540 k-points): 16 s on 16 vCPUs (AMD EPYC)."]}}